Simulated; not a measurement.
{"formula": "Cs2TlTiCl6", "space_group": "P-1", "property": "effective masses", "method": {"name": "r²SCAN+U+rVV10 without spin–orbit coupling or phonons, as the bare bands' conductivity masses, averaged over each edge's carriers at 300 K", "program": "The DFT code and BoltzTraP2 26.3.1"}, "notes": ["A carrier's mass is the harmonic mean over directions.", "The distance to the next band is the least at one k-point, among the states within 0.1 eV of the edge.", "A density-of-states mass is that of one band with both spins which would hold as many carriers.", "Spin–orbit coupling on its heavy atoms can change the masses markedly.", "The moments are held in their order, which a real crystal may have lost at 300 K. Another order, even of nearly the same energy, can halve or double a heavy mass.", "These masses can depend strongly on the U, and with the same U two codes differed by a quarter in one of our tests. Real carriers in such a crystal may hop as small polarons, which are left out.", "Coordinates of k are in the reciprocal axes of the conventional cell.", "The remaining notes are on the crystal's structure and ground state.", "In our tests on five chlorides and bromides, the gap in r²SCAN with a U was up to 1.5 eV too narrow.", "r²SCAN+U+rVV10 can choose the wrong magnetic order, or give one to a crystal that really has none.", "A U can give moments to a compound with one d electron that really has none, as it does the metal SrVO₃, and VO₂, whose ions really pair.", "With a U, an order of the d orbitals can distort a crystal far more than it really does."], "caution": "Some of these results are doubtful; see the notes after them.", "structure": {"cell": {"a": 7.442, "b": 7.52, "c": 7.632, "alpha": 62.62, "beta": 62.09, "gamma": 61.87}, "sites": [["Cs", "2i", 0.2478, 0.2546, 0.2482], ["Tl", "1a", 0, 0, 0], ["Ti", "1h", 0.5, 0.5, 0.5], ["Cl", "2i", 0.2356, 0.7292, 0.3187], ["Cl", "2i", 0.2785, 0.6708, 0.7748], ["Cl", "2i", 0.3177, 0.2376, 0.6957]], "relaxed_in": "r²SCAN+U+rVV10 (U = 1.4 eV on Ti)", "starting_structure": "a calculated one from the Alexandria database"}, "values": {"electron_mass_mₑ": 5.4, "electron_masses_by_direction_mₑ": {"at 3° from a": 2.7, "along [1−1−1]": 7.2, "at 2° from [01−1]": 24}, "electron_density_of_states_mass_mₑ": 3.0, "effective_density_of_conduction_states_at_300_K_per_cm3": 1.3e+20, "conduction_bottom_at": "zone-boundary point k = (0, 0, 0.5)", "distance_to_the_next_conduction_band_of_its_spin_eV": 0.05, "distance_to_the_conduction_bottom_of_the_other_spin_eV": 0.64, "hole_mass_mₑ": 9.3, "hole_masses_by_direction_mₑ": {"at 22° from c": 6.9, "at 6° from a": 7.6, "at 5° from the normal to the ac plane": 22}, "hole_density_of_states_mass_mₑ": 3.9, "effective_density_of_valence_states_at_300_K_per_cm3": 1.9e+20, "valence_top_at": "zone-boundary point k = (0, 0.5, 0.5)", "distance_to_the_next_valence_band_of_its_spin_eV": 1.04, "distance_to_the_valence_top_of_the_other_spin_eV": 1.1}, "ground_state": {"method": "r²SCAN+U+rVV10", "program": "dft", "energy_above_hull_meV_per_atom": 13, "magnetic_order": "ferromagnetic", "kind_of_order_is_decided_in_this_method": false}, "notes_on_the_results": {"notes": ["The remaining notes are on the crystal's structure and ground state.", "The crystal's relaxation began in space group Fm-3m with 10 atoms in the primitive cell, and didn't keep that symmetry.", "The magnetic order is undecided, since the lowest states are too close to rank with confidence. The spins lie 7.4 Å or more apart and hardly couple, so they would be paramagnetic at all but the lowest temperatures.", "The gap depends on the order: in r²SCAN+U+rVV10 and on the same k-points, another state, with opposed spins and no net moment, has a gap that is 0.09 eV wider."], "on_the_method": {"known_error": "We have no test on magnets or on bands as narrow as its electrons' and holes', whose masses depend strongly on the functional and the U, and whose real carriers often hop as small polarons."}}, "run_times": {"this_property": ["r²SCAN+U+rVV10 single point with band energies, 4 runs (10 atoms, 144 k-points, spin-polarised): from 23 s (bands at 320 k-points) to 46 s (bands at 299 k-points) on 16 vCPUs, summing to 2.2 min.", "BoltzTraP2, band interpolation and Boltzmann transport (10 atoms, 3 bands, 365 irreducible k-points): 3 s on 4 vCPUs (AMD EPYC).", "Together these used 36 vCPU-minutes."]}}